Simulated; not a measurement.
{"formula": "PbSe2", "space_group": "Pa-3", "property": "band gap", "method": {"name": "HSE06, without phonons or spin–orbit coupling, but for the values that name the coupling", "program": "dft", "known_error": "In our tests on 56 compounds of Tl, Pb or Bi, HSE06 without spin–orbit coupling missed the measured gap by 0.5 eV on average, and was usually too wide."}, "notes": ["HSE06's band edges were sought on its k-mesh, at points where the ground state's bands lie at or near their edges, and where its own levels pointed to a narrower gap. So a place that symmetry doesn't fix is usually taken from those bands, and is only rough.", "The change that spin–orbit coupling makes to the gap is from HSE06 made self-consistent with it.", "The gap with the coupling is the one to compare with measurement.", "In our tests on 16 gaps under 4 eV, HSE06 with the coupling was 0.2 eV narrower than measured on average, and it can be 1 eV narrower in an ionic crystal.", "Coordinates of k are in the reciprocal axes of the conventional cell.", "The remaining notes are on the crystal's structure and ground state.", "The ground state's two gaps alone don't show whether spin–orbit coupling has inverted the bands."], "caution": "The crystal's structure or ground state is in some doubt; see the notes after the results.", "values": {"band_gap_eV": 0.92, "gap_type": "indirect", "valence_top_at": "Γ", "conduction_bottom_at": "near k = (0.44, 0, 0)", "least_direct_gap_eV": 1.22, "least_direct_gap_at": "Γ", "band_gap_with_spin_orbit_eV": 0.32, "gap_type_with_spin_orbit": "direct, or nearly so", "least_direct_gap_with_spin_orbit_eV": 0.32}, "structure": {"cell": {"a": 7.179}, "sites": [["Pb", "4a", 0, 0, 0], ["Se", "8c", 0.4048, 0.4048, 0.4048]], "relaxed_in": "r²SCAN+rVV10", "starting_structure": "a calculated one from the Open Quantum Materials Database"}, "ground_state": {"method": "r²SCAN+rVV10", "program": "dft", "energy_above_hull_meV_per_atom": 67, "band_gap_eV": 0.54, "band_gap_with_spin_orbit_eV": 0.1, "magnetic_order": "none"}, "notes_on_the_results": {"notes": ["The remaining notes are on the crystal's structure and ground state.", "Another structure of this formula, one from the Materials Project in space group I4/mcm, lies 37 meV per atom below the crystal."]}, "run_times": {"this_property": ["HSE06 single point with band energies, 2 runs (12 atoms, bands at 4 k-points): 33 s (3×3×3 k-mesh) and 52 s (54 k-points) on 16 vCPUs (AMD EPYC).", "HSE06+SOC single point with band energies, 3 runs (12 atoms, 3×3×3 k-mesh): from 3.7 min (bands at 1 k-point) to 5.0 min (bands at 3 k-points) on 16 vCPUs (AMD EPYC), summing to 13 min.", "Together these used 3.9 vCPU-hours."]}}